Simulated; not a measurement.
{"reaction": "[Sr(SO₄)(H₂O)₇] ⇌ [Sr(SO₄)(OH)(H₂O)₅]⁻ + H₂O + H⁺", "what": "Loss of a proton from Sr(II) with 1 × sulfate, at a net charge of 0", "ligand": {"name": "sulfate", "as_a_neutral_molecule": "H₂SO₄", "SMILES_without_its_movable_protons,_and_with_its_donors_numbered": "[O-:1]S([O-:2])(=[O:3])=[O:4]"}, "about": "An equilibrium in water at 25 °C and infinite dilution, of the sort that decides what wet etches, cleans and polishes dissolve and keep in solution. A complex here has one central atom, and is given in its lowest form found, with whatever number of bound waters that has. Ions and ligands are crossed to fill series, so many of these species would really precipitate, polymerise or react further, or form too slowly to be seen, and none of that is considered.", "series": ["Loss of a proton from M(II) with 1 × sulfate, at a net charge of 0", "Loss of a proton from Sr(II) with 1 × L, at a net charge of 0", "Loss of a proton from Sr(II) with n × sulfate, at a net charge of +2 − 2n", "Loss of a proton from Sr(II) with 1 × sulfate, at a net charge of q"], "method": {"solvent": "There are two models of the water, both inside a continuum. The fuller one gives each solute 12 explicit outer waters, beyond any that are bound to its centre. The other has no outer waters. The continuum has no hydrogen bonds, and hydrates small or highly charged ions too weakly, so without outer waters a reaction that neutralises charge is often too favourable by many powers of ten.", "structures": "The learned potential OrbMol-v2, with a cheap continuum and corrections from DFT, searched the number of bound waters, the donors, the protons' places, the shape and the conformation. The lowest forms were then relaxed in B3LYP-D4 by PySCF, in C-PCM water with SMD's radii, with def2-SVP on H to F, def2-TZVP on heavier atoms (less the main groups' f functions), and diffuse functions on N, chalcogens and halogens. They were ranked by their free energy in ωB97M-V, the main method, less 8 kJ/mol for each bound water, which is our estimate of its gain from outer waters. The lowest was given outer waters, as were any close second and any likely form with one or two more bound waters, which may last only among outer ones. The lowest of those was then taken, by that method and the potential's vibrations, or by DFT's own where those were in doubt. It's used in every method. The model with no outer waters uses the form from which that cluster was begun, which needn't be its own lowest. Except under its clusters, a species is described below as it is with no outer waters.", "outer_waters": "The learned potential searched about 250 arrangements of the outer waters on that form, and B3LYP-D4 relaxed the whole of the likeliest cluster in which the solute keeps its protons and ligands. Its vibrations are from one-sided differences of DFT's forces, less the potential's estimate of their anharmonic error. A solute X has the chemical potential of X(H₂O)₁₂, less that of (H₂O)₁₂ at a twelfth of the liquid's concentration. One minimum so stands for the liquid's many arrangements. Bound waters may come off as it relaxes, which leaves more than 12 outer ones, and those further ones are subtracted at water's own chemical potential. The solute's conformation isn't searched again among the waters, so it may keep an inner hydrogen bond that they would really open. A free ligand, or an ion with only water's ligands, usually has the mean of two or three independent searches. Any CCSD(T) value with outer waters is ωB97M-V's, plus what CCSD(T) changes in the reaction without them, in which each proton is for this counted as H₃O⁺ less H₂O. There is none if a species has another form among the waters.", "free_energies": "All methods share the terms for nuclear motion: a rigid rotor with B3LYP-D4's unscaled harmonic vibrations, from differences of its forces, with Grimme's free-rotor entropy for modes under about 100 cm⁻¹. Small imaginary wavenumbers, which waters' nearly free turns often give, count as real. The terms include the spin's multiplicity and the symmetry number, which for a complex and its clusters is that of its donors on the nearest ideal polyhedron, halved if it's chiral and its ligand isn't. A linear complex has the whole molecule's, if that is larger. Other forms, conformers and orbital degeneracy aren't counted. Solutes are at 1 mol/L, and water is the pure liquid.", "energies": "Final energies are single points by PySCF, in the def2-TZVPD basis with density fitting, in SMD's continuum of water at 25 °C, with SMD18's radii for Br and I and at least 2 Å for each metal. Elements past Kr have def2's scalar-relativistic core potentials, and there is no other relativity, no spin–orbit coupling and no counterpoise correction. The second continuum is C-PCM, with 1.2 times the van der Waals radii (1.32 Å for H, and at least 2.4 Å for metals) and no surface tensions. The values in a vacuum are on the same structures. There most ions with two or more negative charges don't bind their last electrons, which only the basis holds in.", "water": "With outer waters, a water molecule's chemical potential is the step from (H₂O)₁₂ to (H₂O)₁₃, by the means of about 16 searches of each. Without them, it's that of one molecule in the continuum, at 55.34 mol/L.", "protons": "With outer waters, the proton's chemical potential is calculated, as the step from (H₂O)₁₂ to H⁺(H₂O)₁₂. Without them it isn't calculated: its hydration free energy is −1112.5 kJ/mol, which Tissandier and colleagues derived from measurements (as given by Kelly, Cramer and Truhlar, J. Phys. Chem. B 111, 408).", "properties": "Charges, spins and Wiberg's bond orders are of ωB97M-V's orbitals in SMD, in intrinsic atomic orbitals that are built on the free atoms' Hartree–Fock orbitals. The frontier levels are that calculation's too, where the lowest empty one is often a diffuse state, and the dipole is about the centre of mass.", "tests": "Of 464 species that were searched again with twice the starts, 13 came out over 14 kJ/mol lower with outer waters, which is 2.5 powers of ten in a constant, and 13 as much higher. The largest fall was 25 kJ/mol. Of 925 searches of outer waters on ions that had several, 1 ended over 25 kJ/mol above their middle one, or the lower of two. Such a stray is left out, but wouldn't be noticed in a complex with a ligand, which nearly always has only one. In 189 reactions with no outer waters, ωB97M-V/def2-QZVPPD was 2.9 kJ/mol from the main method on average (4.2% of their free energies' mean size). In 189 reactions with no outer waters, ωB97M-V by Psi4 was 0.9 kJ/mol from the main method on average (1.3% of their free energies' mean size).", "runs": "The runs below include those on rival forms, whose warnings needn't apply to the forms that are used."}, "results": [{"model": "with 12 outer waters", "equation": "[Sr(SO₄)(H₂O)₇] ⇌ [Sr(SO₄)(OH)(H₂O)₅]⁻ + H₂O + H⁺", "known_error": "Against 183 pKa values of complexes and oxoacids that were measured, or follow from measured constants, ωB97M-V's values with 12 outer waters were 1.6 powers of ten off on average (26% of their mean size), with a mean error of −0.3. The other methods' average misses were: PBE0-D3(BJ) 2.2, r²SCAN-D4 2.6, CCSD(T) 2.1 (on 81). Between like-charged cases that differ only in the ion or the ligand, the 1548 changes were off by 55% of their measured mean size, and 90% of the 1221 of a power of ten or more had the right sign. Within one oxidation state, the 563 changes were off by 80% of their measured mean size, and 85% of the 362 of a power of ten or more had the right sign. The check of ωB97M-V, whose marks were 2 powers of ten, 50% and 85%, was missed. For the 50 with this case's charges, the mean error was −1.0, with a standard deviation of 2.2. For the 4 with this ion, the mean error was +0.3. Too few have this ligand to give an error for those.", "scatter": "Independent searches of one solute's outer waters scatter by about 6 kJ/mol, which here is a standard deviation of about 1.4 in the value.", "pKa": {"ωB97M-V": 15.0, "PBE0-D3(BJ)": 12.2, "r²SCAN-D4": 12.3}, "agreement": "The 3 methods agree in sign, and span 2.8, or 19% of ωB97M-V's value. They share the structures and the model of the water, whose errors aren't in that spread."}, {"model": "with no outer waters", "equation": "[Sr(SO₄)(H₂O)₇] ⇌ [Sr(SO₄)(OH)(H₂O)₅]⁻ + H₂O + H⁺", "known_error": "Against 184 pKa values of complexes and oxoacids that were measured, or follow from measured constants, ωB97M-V's values with no outer waters were 3.7 powers of ten off on average (61% of their mean size), with a mean error of −1.6. The other methods' average misses were: PBE0-D3(BJ) 3.7, r²SCAN-D4 3.6, LC-ωPBE-D3(BJ) 3.8, CCSD(T) 4.3 (on 98). Between like-charged cases that differ only in the ion or the ligand, the 1583 changes were off by 91% of their measured mean size, and 87% of the 1256 of a power of ten or more had the right sign. Within one oxidation state, the 564 changes were off by 118% of their measured mean size, and 85% of the 363 of a power of ten or more had the right sign. The check of ωB97M-V, whose marks were 2 powers of ten, 50% and 85%, was missed. For the 51 with this case's charges, the mean error was −1.4, with a standard deviation of 3.9. For the 4 with this ion, the mean error was −0.3. Too few have this ligand to give an error for those.", "pKa": {"ωB97M-V": 17.0, "PBE0-D3(BJ)": 18.9, "r²SCAN-D4": 17.9, "LC-ωPBE-D3(BJ)": 19.2}, "agreement": "The 4 methods agree in sign, and span 2.2, or 13% of ωB97M-V's value. They share the structures and the model of the water, whose errors aren't in that spread.", "in_another_continuum": {"ωB97M-V in C-PCM": 17.8}}], "free_energy's_parts_kJ_per_mol": {"ωB97M-V energy in a vacuum": 1353.8, "ωB97M-V SMD solvation": -75.9, "the protons' cited hydration": -1112.5, "B3LYP-D4 nuclear motion, with spin and symmetry": -68.4, "total with no outer waters": 97.1, "ωB97M-V change to the model with outer waters": -11.7, "total with 12 outer waters": 85.4}, "species": [{"species": "[Sr(SO₄)(H₂O)₇]", "spin": "singlet", "coordination_number": 8, "shape": "dodecahedral", "bonds_to_the_centre": [{"donor": "sulfuryl O of SO₄", "B3LYP-D4_lengths_Å": [2.629], "ωB97M-V_bond_orders": [0.05]}, {"donor": "H₂O", "B3LYP-D4_lengths_Å": [2.586, 2.604, 2.61, 2.617, 2.618, 2.633, 2.702], "ωB97M-V_bond_orders": [0.06, 0.05, 0.05, 0.05, 0.05, 0.05, 0.04]}], "ωB97M-V_charges_e": {"Sr": 1.78, "SO₄": -1.74, "H₂O, on average": -0.01}, "most_positive_proton": {"on": "O", "ωB97M-V_charge_e": 0.425, "B3LYP-D4_bond_length_Å": 0.97}, "ωB97M-V_levels_eV": {"highest filled": -9.703, "lowest empty": 0.372}, "ωB97M-V_dipole_D": 32.16, "ωB97M-V_SMD_solvation_energy_kJ_per_mol": -376.0, "B3LYP-D4_zero_point_energy_kJ_per_mol": 478.7, "symmetry_number": 1, "searched": {"relaxations by the learned potential": 660, "constitutions ranked by DFT": 46, "forms that DFT began to relax": 21}, "other_forms": [{"form": "[Sr(SO₄)(H₂O)₆]", "spin": "singlet", "shape": "pentagonal bipyramidal", "donors": {"sulfuryl O of SO₄": 1, "H₂O": 6}, "free_energy_above_it_with_no_outer_waters_kJ_per_mol": {"ωB97M-V": -0.5, "PBE0-D3(BJ)": -2.4, "r²SCAN-D4": 1.6, "LC-ωPBE-D3(BJ)": -4.4}}, {"form": "[Sr(SO₄)(H₂O)₅]", "spin": "singlet", "shape": "pentagonal bipyramidal", "donors": {"sulfuryl O of SO₄": 2, "H₂O": 5}, "free_energy_above_it_with_no_outer_waters_kJ_per_mol": {"ωB97M-V": 0.5, "PBE0-D3(BJ)": 1.5, "r²SCAN-D4": 6.0, "LC-ωPBE-D3(BJ)": -5.2}}], "B3LYP-D4_harmonic_wavenumbers_cm⁻¹": "28i 27 46 49 53 66 68 71 75 83 90 94 97 106 110 120 125 129 142 148 181 183 186 192 198 207 215 218 224 229 235 242 261 292 296 345 347 365 369 381 420 446 501 509 578 588 601 629 801 838 952 1022 1030 1108 1574 1576 1577 1578 1579 1598 1603 3260 3274 3562 3767 3768 3770 3772 3822 3823 3824 3847 3847 3847 3851", "B3LYP-D4_atoms_Å": "Sr 0.000 0.000 0.000; O -1.545 -1.575 1.429; S -2.686 -1.239 2.345; O -3.724 -0.515 1.552; O -2.168 -0.341 3.419; O -3.250 -2.468 2.926; O 0.161 2.496 -0.774; O 1.386 -2.174 0.447; O 0.981 -0.167 -2.406; O -1.372 -1.969 -1.241; O -2.413 0.957 -0.277; O 2.501 0.718 0.406; O -0.027 0.934 2.411; H -1.778 -2.124 -0.362; H -0.558 3.139 -0.676; H 0.976 3.014 -0.692; H 0.976 -2.928 0.898; H 2.280 -2.115 0.816; H 1.117 -1.020 -2.846; H 1.699 0.400 -2.727; H -2.108 -1.739 -1.828; H -2.996 0.482 0.374; H -2.585 1.900 -0.142; H 3.128 0.811 -0.327; H 2.718 1.443 1.012; H -0.813 0.544 2.879; H -0.036 1.880 2.618", "forms_compared_with_outer_waters": {"about": "Each is from its own search, and as DFT left it. Their free energies are by ωB97M-V and the learned potential's vibrations, and are unsure by about 10 kJ/mol. ", "forms": [{"form": "[Sr(SO₄)(H₂O)₇]", "spin": "singlet", "shape": "capped square antiprismatic", "donors": {"sulfuryl O of SO₄": 2, "H₂O": 7}, "free_energy_kJ_per_mol": 0}, {"form": "[Sr(SO₄)(H₂O)₆]", "spin": "singlet", "shape": "dodecahedral", "donors": {"sulfuryl O of SO₄": 2, "H₂O": 6}, "free_energy_kJ_per_mol": 28}]}, "its_clusters_with_outer_waters": [{"its_form_in_this_cluster": {"form": "[Sr(SO₄)(H₂O)₇]", "spin": "singlet", "shape": "capped square antiprismatic", "donors": {"sulfuryl O of SO₄": 2, "H₂O": 7}}, "hydrogen_bonds_given_to_the_outer_waters": 8, "hydrogen_bonds_taken_from_them": 10, "ωB97M-V_charge_on_them_e": -0.13, "B3LYP-D4_bonds_to_the_centre_Å": {"sulfuryl O of SO₄": [2.648, 2.713], "H₂O": [2.644, 2.674, 2.684, 2.707, 2.715, 2.772, 2.78]}, "ωB97M-V_chemical_potential_less_that_with_no_outer_waters_kJ_per_mol": 8.5}], "the_first_cluster's_B3LYP-D4_atoms_Å": "Sr 0.000 0.000 0.000; O -0.677 -1.375 2.159; S -2.067 -0.873 2.392; O -2.470 -0.200 1.105; O -2.058 0.133 3.478; O -2.974 -1.992 2.690; O 0.770 2.565 -0.715; O 1.444 -2.262 0.043; O 1.348 -0.002 -2.275; O -1.234 -1.984 -1.365; O -1.709 1.194 -1.740; O 2.357 0.376 1.205; O -0.234 1.760 2.138; H -1.699 -2.607 -0.756; H -0.040 3.113 -0.784; H 1.153 2.570 -1.607; H 2.330 -2.270 0.433; H 1.553 -2.621 -0.861; H 1.412 -0.921 -2.609; H 2.275 0.304 -2.102; H -1.951 -1.644 -1.944; H -1.908 2.089 -1.386; H -1.172 1.365 -2.530; H 3.126 -0.102 0.862; H 2.625 1.328 1.246; H -0.856 1.328 2.770; H 0.620 1.768 2.598; O 3.791 1.122 -1.779; H 3.771 1.385 -0.846; H 3.648 1.964 -2.280; O -3.354 -0.732 -2.705; H -3.573 -0.650 -3.645; H -2.905 0.108 -2.447; O 2.680 3.069 1.162; H 3.478 3.440 0.756; H 2.002 3.057 0.444; O -1.024 4.370 1.864; H -0.228 4.923 1.885; H -0.701 3.448 2.026; O 3.136 3.348 -3.236; H 2.353 2.921 -3.667; H 3.737 3.573 -3.961; O 1.015 -2.740 -2.674; H 0.993 -3.436 -3.346; H 0.090 -2.631 -2.341; O 0.987 1.957 -4.201; H 0.976 1.223 -3.540; H 0.154 2.437 -4.080; O -3.829 2.207 0.909; H -3.339 1.363 1.023; H -3.245 2.753 0.352; O -1.812 3.751 -0.618; H -2.086 4.513 -1.150; H -1.559 4.108 0.278; O 1.559 -0.743 3.679; H 0.696 -1.017 3.299; H 1.982 -0.302 2.913; O -2.898 -3.545 0.269; H -2.798 -3.228 1.190; H -3.631 -2.973 -0.053; O -4.603 -1.372 -0.300; H -3.920 -0.917 0.241; H -4.337 -1.162 -1.220"}, {"species": "[Sr(SO₄)(OH)(H₂O)₅]⁻", "spin": "singlet", "coordination_number": 7, "shape": "capped trigonal prismatic", "opposite_each_other": ["H₂O and H₂O", "H₂O and sulfuryl O of SO₄"], "bonds_to_the_centre": [{"donor": "sulfuryl O of SO₄", "B3LYP-D4_lengths_Å": [2.55], "ωB97M-V_bond_orders": [0.06]}, {"donor": "OH", "B3LYP-D4_lengths_Å": [2.464], "ωB97M-V_bond_orders": [0.07]}, {"donor": "H₂O", "B3LYP-D4_lengths_Å": [2.576, 2.641, 2.644, 2.653, 2.701], "ωB97M-V_bond_orders": [0.06, 0.05, 0.05, 0.05, 0.04]}], "ωB97M-V_charges_e": {"Sr": 1.79, "SO₄": -1.76, "H₂O, on average": -0.04, "OH": -0.82}, "most_positive_proton": {"on": "O", "ωB97M-V_charge_e": 0.427, "B3LYP-D4_bond_length_Å": 0.97}, "ωB97M-V_levels_eV": {"highest filled": -9.763, "lowest empty": 0.469}, "ωB97M-V_dipole_D": 20.97, "ωB97M-V_SMD_solvation_energy_kJ_per_mol": -421.1, "B3LYP-D4_zero_point_energy_kJ_per_mol": 388.2, "symmetry_number": 0.5, "searched": {"relaxations by the learned potential": 220, "constitutions ranked by DFT": 24, "forms that DFT began to relax": 9}, "other_forms": [{"form": "[Sr(SO₄)(OH)(H₂O)₄]⁻", "spin": "singlet", "shape": "capped trigonal prismatic", "donors": {"sulfuryl O of SO₄": 2, "OH": 1, "H₂O": 4}, "free_energy_above_it_with_no_outer_waters_kJ_per_mol": {"ωB97M-V": -0.6, "PBE0-D3(BJ)": -2.3, "r²SCAN-D4": 0.4, "LC-ωPBE-D3(BJ)": -4.2}}, {"form": "[Sr(SO₄)(OH)(H₂O)₃]⁻", "spin": "singlet", "shape": "trigonal prismatic", "donors": {"sulfuryl O of SO₄": 2, "OH": 1, "H₂O": 3}, "free_energy_above_it_with_no_outer_waters_kJ_per_mol": {"ωB97M-V": 6.9, "PBE0-D3(BJ)": 6.6, "r²SCAN-D4": 12.5, "LC-ωPBE-D3(BJ)": 1.4}}], "B3LYP-D4_harmonic_wavenumbers_cm⁻¹": "23 30 40 52 63 67 82 97 101 108 112 126 145 148 153 180 182 198 202 207 227 234 255 283 298 301 316 325 332 339 420 425 457 464 476 536 581 589 599 707 759 808 944 1009 1034 1043 1115 1572 1577 1594 1603 1605 2772 3348 3431 3481 3769 3818 3818 3818 3821 3828 3848", "B3LYP-D4_atoms_Å": "Sr 0.000 0.000 0.000; O -1.382 -1.652 -1.366; S -1.768 -1.348 -2.780; O -0.543 -1.413 -3.626; O -2.789 -2.293 -3.254; O -2.306 0.056 -2.812; O 1.537 -1.032 -1.884; O 0.875 -2.051 1.524; O -0.248 1.705 -2.018; O -0.175 0.081 2.457; O -2.509 0.825 -0.135; O 2.101 1.441 0.382; H 2.251 -0.514 -2.283; H 0.890 -1.198 -2.617; H 1.811 -2.150 1.750; H 0.505 -1.329 2.141; H -0.971 1.258 -2.518; H 0.484 1.796 -2.646; H -0.957 0.054 3.024; H -2.684 0.628 -1.084; H -2.740 1.759 -0.019; H 2.781 1.653 -0.277; H 2.522 1.593 1.242", "forms_compared_with_outer_waters": {"about": "Each is from its own search, and as DFT left it. Their free energies are by ωB97M-V and the learned potential's vibrations, and are unsure by about 10 kJ/mol. ", "forms": [{"form": "[Sr(SO₄)(OH)(H₂O)₅]⁻", "spin": "singlet", "shape": "dodecahedral", "donors": {"sulfuryl O of SO₄": 2, "H₂O": 5, "OH": 1}, "free_energy_kJ_per_mol": 0}, {"form": "[Sr(SO₄)(OH)(H₂O)₅]⁻", "spin": "singlet", "shape": "square antiprismatic", "donors": {"sulfuryl O of SO₄": 2, "OH": 1, "H₂O": 5}, "free_energy_kJ_per_mol": 3}]}, "its_clusters_with_outer_waters": [{"its_form_in_this_cluster": {"form": "[Sr(SO₄)(OH)(H₂O)₅]⁻", "spin": "singlet", "shape": "dodecahedral", "donors": {"sulfuryl O of SO₄": 2, "H₂O": 5, "OH": 1}}, "hydrogen_bonds_given_to_the_outer_waters": 6, "hydrogen_bonds_taken_from_them": 10, "ωB97M-V_charge_on_them_e": -0.27, "B3LYP-D4_bonds_to_the_centre_Å": {"sulfuryl O of SO₄": [2.585, 2.681], "OH": [2.551], "H₂O": [2.603, 2.615, 2.682, 2.724, 2.815]}, "ωB97M-V_chemical_potential_less_that_with_no_outer_waters_kJ_per_mol": -19.3}], "the_first_cluster's_B3LYP-D4_atoms_Å": "Sr 0.000 0.000 0.000; O -1.825 1.825 -0.143; S -1.639 2.311 -1.540; O -0.345 1.725 -2.023; O -2.750 1.852 -2.396; O -1.542 3.796 -1.538; O 0.862 -1.995 -1.455; O 2.094 -0.828 1.458; O 1.796 1.875 0.184; O -1.109 -1.544 1.701; O 0.103 -3.619 0.603; O -2.169 -0.858 -1.407; O -0.505 0.815 2.647; H 1.796 -2.023 -1.784; H 0.768 -2.716 -0.785; H 2.086 -1.718 1.896; H 2.236 -0.201 2.184; H 1.409 2.786 0.223; H 2.462 1.846 0.886; H -2.036 -1.755 1.498; H -0.374 -2.850 1.059; H 0.824 -3.846 1.219; H -1.979 -1.580 -2.053; H -2.559 -0.121 -1.914; H 0.231 0.696 3.265; H -0.878 -0.107 2.492; O 1.963 -3.249 2.704; H 1.185 -3.082 3.302; H 2.691 -3.541 3.273; O -1.035 3.524 2.512; H -0.936 2.545 2.576; H -0.859 3.864 3.402; O 3.419 -1.900 -2.361; H 3.834 -1.448 -1.582; H 3.854 -2.764 -2.414; O 4.311 -0.569 -0.160; H 3.547 -0.678 0.458; H 5.062 -0.983 0.290; O 0.183 -0.083 -4.029; H 0.409 -0.860 -3.495; H -0.076 0.593 -3.361; O 1.677 6.773 0.482; H 2.622 6.598 0.600; H 1.263 5.878 0.428; O 0.501 4.285 0.338; H -0.005 4.086 1.160; H -0.171 4.220 -0.379; O -2.081 -4.641 -0.626; H -2.223 -5.599 -0.591; H -1.249 -4.467 -0.119; O -1.352 -3.061 -2.839; H -0.469 -2.780 -2.515; H -1.650 -3.715 -2.169; O -0.315 -2.585 3.974; H -0.880 -3.341 4.192; H -0.699 -2.200 3.117; O -3.686 -2.474 0.306; H -3.265 -1.815 -0.290; H -3.240 -3.310 0.057; O -2.866 4.857 0.762; H -2.328 4.396 1.436; H -2.488 4.536 -0.082"}], "run_times": ["a search by a learned potential (OrbMol-v2, with a cheap continuum), with single points by B3LYP-D4 in C-PCM water in PySCF (30 atoms): 557 s on 16 vCPUs (AMD EPYC).", "relaxation of the likeliest forms by B3LYP-D4 in C-PCM water, in PySCF, 3 runs (26 to 27 atoms): 865 to 1,633 s each on 16 vCPUs (AMD EPYC).", "a search by a learned potential (OrbMol-v2, with a cheap continuum), with single points and forces by B3LYP-D4 in C-PCM water in PySCF, 3 runs (24 to 29 atoms): 560 to 752 s each on 16 vCPUs (AMD EPYC).", "relaxation of the likeliest forms by B3LYP-D4 in C-PCM water, in PySCF (24 atoms): 1,477 s on 8 vCPUs (AMD EPYC).", "a search by a learned potential (OrbMol-v2, with a cheap continuum), with single points by B3LYP-D4 in C-PCM water in PySCF (3 atoms): 18 s on 8 vCPUs (AMD EPYC).", "relaxation of the likeliest forms by B3LYP-D4 in C-PCM water, in PySCF (3 atoms): 17 s on 4 vCPUs (AMD EPYC).", "vibrations by B3LYP-D4 in C-PCM water, in PySCF (3 atoms): 5 s on 4 vCPUs (AMD EPYC).", "def2-TZVPD single points in PySCF, in four functionals in SMD water, and in ωB97M-V also in C-PCM and a vacuum, 12 runs (3 to 24 atoms): 11 to 1,188 s each on 4 vCPUs (AMD EPYC, Intel Xeon).", "def2-TZVPD single points in PySCF, in four functionals in SMD water, and in ωB97M-V also in C-PCM and a vacuum, 3 runs (27 atoms): 650 to 1,032 s each on 8 vCPUs (AMD EPYC, Intel Xeon).", "vibrations by B3LYP-D4 in C-PCM water, in PySCF, 6 runs (17 to 27 atoms): 395 to 1,218 s each on 16 vCPUs (AMD EPYC, Intel Xeon).", "a search of outer waters by a learned potential (OrbMol-v2, with a cheap continuum), 5 runs (56 to 63 atoms): 706 to 1,468 s each on 32 vCPUs (AMD EPYC, Intel Xeon).", "relaxation with outer waters by B3LYP-D4 in C-PCM water, in PySCF, 4 runs (59 to 63 atoms): 966 to 1,969 s each on 32 vCPUs (AMD EPYC, Intel Xeon).", "def2-TZVPD single points in PySCF, in three functionals in SMD water, 5 runs (56 to 63 atoms): 885 to 1,218 s each on 32 vCPUs (AMD EPYC).", "vibrations with outer waters by B3LYP-D4 in C-PCM water, in PySCF, 8 runs (62 to 63 atoms): 2,889 to 3,653 s each on 32 vCPUs (AMD EPYC, Intel Xeon).", "a search for forms with more bound waters by a learned potential (OrbMol-v2, with a cheap continuum), with single points by B3LYP-D4 in C-PCM water in PySCF (26 atoms): 110 s on 8 vCPUs (AMD EPYC).", "relaxation with outer waters by B3LYP-D4 in C-PCM water, in PySCF (56 atoms): 1,054 s on 16 vCPUs (Intel Xeon)."]}